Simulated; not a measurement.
{"formula": "AgCrO4", "space_group": "P2_1/c", "property": "orbital make-up of the electronic states", "method": {"name": "r²SCAN, with Löwdin's projections of the states", "program": "our DFT code", "known_error": "In our tests on 61 crystals, our DFT code and VASP agreed within 0.05 eV on a centre and 1 point on a share nine times in ten, but another choice of orbitals often changes a share by 10 to 60% of itself, and typically moves a centre by 0.1 eV, or by 0.3 for an early metal's d and 0.7 for a metal's p."}, "notes": ["Our DFT code projects the states on free atoms' orbitals, made orthogonal by Löwdin's method, and our own script averages over energy, so counts and shares are approximate.", "A shell's centre is the mean energy of the middle 80% of its filled states, over all its element's atoms, and its marks are the means around their 10% and 90% points. Its count includes its share of the bonds, so a formally empty shell has one too.", "What a shell has below the lowest energy that is counted, as in the 2s bands of N, O and F, is left out, so its count can be short.", "Energies are from the valence-band top, and states are counted down to −12 eV. A shell may have gaps between its marks, so its centre is a mean and needn't be a level. Weight in a distant band can pull a mark far out, and the centre too.", "The shares of the highest filled and the lowest empty state are means over any states that are degenerate with them. Those within 0.3 eV can differ, since a flatter band nearby can outweigh that state.", "The rest of the states lies in shells that aren't named, such as most elements' outer s, or in no orbital, as between the atoms. Most metals' empty p shells aren't projected on, so their neighbours' counts and shares take in part of that weight.", "The remaining notes are on the crystal's structure and ground state.", "r²SCAN can choose the wrong magnetic order, or give one to a crystal that really has none."], "caution": "The crystal's structure or ground state is in some doubt; see the notes after the results.", "values": {"filled_shells": {"Ag 4d": {"electrons_per_atom": 9.3, "centre_eV": -2.82, "lower_mark_eV": -5.3, "upper_mark_eV": -0.8}, "Cr 3d": {"electrons_per_atom": 3.9, "centre_eV": -4.13, "lower_mark_eV": -5.5, "upper_mark_eV": -2.1}, "O 2p": {"electrons_per_atom": 4.7, "centre_eV": -2.91, "lower_mark_eV": -5.3, "upper_mark_eV": -0.8}}, "shares_within_0.3_eV_of_the_valence_band_top_percent": {"O 2p": 53, "Ag 4d": 36, "Cr 3d": 5, "the rest": 5}, "shares_within_0.3_eV_of_the_conduction_band_bottom_percent": {"O 2p": 43, "Ag 4d": 39, "Cr 3d": 12, "the rest": 5}, "shares_of_the_highest_filled_state_percent": {"O 2p": 56, "Ag 4d": 35, "Cr 3d": 4, "the rest": 5}, "shares_of_the_lowest_empty_state_percent": {"Ag 4d": 42, "O 2p": 39, "Cr 3d": 12, "the rest": 7}}, "structure": {"cell": {"a": 5.336, "b": 8.566, "c": 8.67, "beta": 120.44}, "sites": [["Ag", "4e", 0.0489, 0.0029, 0.3215], ["Cr", "4e", 0.3482, 0.7048, 0.6137], ["O", "4e", 0.185, 0.6136, 0.0711], ["O", "4e", 0.165, 0.5938, 0.4404], ["O", "4e", 0.3228, 0.2252, 0.8415], ["O", "4e", 0.3497, 0.6289, 0.7883]], "relaxed_in": "r²SCAN", "starting_structure": "a calculated one from the Materials Project"}, "ground_state": {"method": "r²SCAN", "program": "our DFT code", "energy_above_hull_meV_per_atom": 61, "magnetic_order": "antiferromagnetic"}, "notes_on_the_results": {"notes": ["The remaining notes are on the crystal's structure and ground state.", "The crystal's relaxation moved far from the starting structure.", "Another structure of this formula, one from the Materials Project in space group Cmcm, lies 7 meV per atom below the crystal.", "Without a U, the gap in r²SCAN of a compound with moments on an open d shell can be several times too narrow."]}, "run_times": {"this_property": ["Our DFT code, r²SCAN single point with density of states (24 atoms, 96 k-points, 616-point k-mesh for the density of states, spin-polarised): 8.2 min on 16 vCPUs (Intel Xeon)."]}}